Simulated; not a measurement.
{"fragment": "MoCl2", "formula": "MoCl2", "covered_by": "C*, 6 in the cell, or 5.3 a nm²", "face": "Mo(110)", "about": "Part of a network of reactions for the thermal atomic layer deposition of Mo on itself. The slab was cut from the crystal at rev-vdW-DF2's lattice (a = 3.149 Å), and is 6.7 Å thick, with its lowest 50% of atoms held. In rev-vdW-DF2's tests of this slab with Cl, CO and an adatom, a finer k-mesh than the energies' moved an energy of adsorption by up to 0.03 eV (1.5%), a wider cell (where the site was the same) by 0.02 eV (0.8%), and more held layers by 0.02 eV (0.9%), where the percentages are of those energies' mean size. ", "method": "Plane-wave PAW DFT in our DFT code. rev-vdW-DF2 made the structures and vibrations, from starts that learned potentials proposed, and r²SCAN+rVV10, optB88-vdW and RPBE are single points on those structures. optB88-vdW is close kin to rev-vdW-DF2, so their agreement shows little. RPBE has no dispersion, so it binds large fragments too weakly, to the slab and to each other. A star marks what is adsorbed. Energies are electronic, with no zero-point energy unless they say so. PET-MAD ran with D3 dispersion. The slab is Mo64, with its lowest 32 atoms held, in a cell of 1.12 nm² by 25 Å, with a dipole correction. Its k-mesh is 2×2 shifted for structures and 3×3 for energies, which are extrapolated from a Gaussian smearing of 0.2 eV. Each energy had a search for lower electronic states. rev-vdW-DF2's also tested for a magnet, and the other methods have spin only where it found one. In a bond or a structure the slab's atoms are marked (s) and the layer's (l), and z is from the slab's highest atom under the layer alone. Atoms count as bonded within 1.22 times the sum of their covalent radii plus 0.1 Å, and hollows of different stacking aren't told apart. Wavenumbers are with the slab held still, so by the reduced mass the stretch of a bond to one of its atoms is too low, by up to about half where that atom is much the lighter. The layer is held still too, so the stretch of a heavy atom's bond to one of its light atoms can be several times too low. The layer's copies are spectators, and whatever the equation names is added to them. Every structure has that same count, which stay whole on the slab but are arranged anew, and its energy is taken against the layer alone, as its own search arranged it, which needn't be the lowest way. What is added can squeeze the spectators into the rest of a small cell, which can cost more than on a wide face at this coverage. Only a metal atom that is added, bare or in a complex, may bond to spectators, and not if one of its ligands is their like. Any other bond to one counts as another species, and so as another step. Whether such a layer would form, or last at a process's temperature, isn't tested here.", "the_layer_alone_in_rev-vdW-DF2": {"copies_by_their_bonds": {"C to 5 Mo": 3, "C to 4 Mo": 2, "C to 3 Mo": 1}}, "known_errors": ["Against 9 binding energies of H, O and small molecules on Ru, Rh and Ir, derived from measurements, the mean absolute error was 0.33 eV (29% of the mean size) in rev-vdW-DF2, 0.49 (43%) in r²SCAN+rVV10, 0.33 (29%) in optB88-vdW and 0.29 (25%) in RPBE. In rev-vdW-DF2, all of them were too strong. RPBE's error is mostly that of NH₃ and two alkanes, which it binds too weakly or not at all. In rev-vdW-DF2, 7 differences between them of over 0.2 eV (0.61 on average) were 25% off, and 100% had the right sign. So rev-vdW-DF2 missed our pass mark (0.2 eV and 25%, with differences under 50% off and 85% right in sign). Trends between faces are barely tested. No measured case had a halogen, a precursor or a large ligand, or was on Mo or a compound.", "In all 26 whole reactions that were checked against tabulated enthalpies (of metal halides, carbonyls and RuO₄), all four methods put the way from the gaseous precursor to the film too far uphill, by a mean 1.6 to 1.9 eV a molecule (47% to 57% of the mean size). Their spread doesn't show this error, and how it's shared among the steps is unknown.", "That check is of clean faces. Among spectators only two values were checked, water's binding among O on Ru and CO's barrier to burning among O on Rh (with 0.44 of a layer, against the measured 0.5), and the mean absolute error was 0.18 eV (20% of the mean size) in rev-vdW-DF2, 0.33 (37%) in r²SCAN+rVV10, 0.18 (21%) in optB88-vdW and 0.27 (30%) in RPBE. These are too few for a pass.", "A lower arrangement may exist. A fragment that is no step's reactant has seldom had such a start.", "Of 161 random states and tops on covered faces, a search twice as long from another seed found one lower by over 0.1 eV for 29 (18%), by 1.12 eV at most, and only a higher one for 25. It found one for 1 of the 2 that had none.", "In 14 random cases with no spin in the narrower cells, VASP's r²SCAN+rVV10 gave the saddles' heights over their two ends within 0.008 eV of this program's on average (1.0% of their mean size), and 0.04 eV at worst."], "search": "The learned potential PET-MAD relaxed 56 starts, and then 32 changes to the lowest. One more had DFT's state on the clean face, held while the spectators settled. Some were set aside, as it broke up (5 starts); one of the slab's atoms left its site (1 start). Another learned potential relaxed the lowest again. DFT relaxed 6 of the proposed structures.", "reaction": "Mo(solid) + 2 HCl(g) → MoCl2* + H2(g)", "its_energy_eV": {"covered": {"rev-vdW-DF2": -3.04, "r²SCAN+rVV10": -3.23, "optB88-vdW": -3.31, "RPBE": -2.42, "range": "0.89 eV, 30% of their mean size (0.27 eV without RPBE)", "signs": "agree"}, "clean": {"rev-vdW-DF2": -2.91, "r²SCAN+rVV10": -3.09, "optB88-vdW": -3.1, "RPBE": -2.19}}, "rise_from_the_clean_face_eV": {"rev-vdW-DF2": -0.13, "r²SCAN+rVV10": -0.14, "optB88-vdW": -0.22, "RPBE": -0.23, "range": "0.10 eV, 56% of their mean size (0.09 eV without RPBE)", "signs": "agree"}, "in_rev-vdW-DF2": {"bonded": "Mo to 4 Mo; Cl to 2 Mo; Cl to 1 Mo", "bonded_on_the_clean_face": "Mo to 4 Mo; Cl to 1 Mo (×2)", "bonds_to_the_slab_Å": {"Mo1–Mo(s)": [2.48, 2.57, 2.67, 2.74], "Cl2–Mo(s)": [2.59, 2.63], "Cl3–Mo(s)": [2.39]}, "own_bonds_Å": {"Mo1–Cl2": 2.47, "Mo1–Cl3": 2.45}, "bader_charge_e": -0.74, "bader_charges_e": {"Mo1": 0.4, "Cl2": -0.58, "Cl3": -0.56}, "work_function_eV": {"the_layer_alone": 5.18, "with_it": 4.91}, "wavenumbers_cm-1": "61 65 103 122 169 185 191 247 304", "to_the_nearest_spectators_Å": ["Cl2–C(l) 3.43", "Mo1–C(l) 3.64", "Cl2–C(l) 3.83"], "structure_Å": "Mo1 0.00 0.00 1.86; Cl2 -0.91 2.27 2.15; Cl3 0.54 -1.86 3.36; Mo(s) 0.10 -2.64 1.14; Mo(s) -1.37 -0.58 -0.12; Mo(s) 1.47 -0.55 -0.18; Mo(s) 0.46 1.81 -0.05; Mo(s) -2.13 2.34 -0.14; C(l) 1.53 3.52 0.09; C(l) -3.11 0.55 0.06; C(l) -3.89 3.33 -0.01"}, "doubts": ["Some of these results are doubtful; see the notes after them."], "notes_on_the_results": {"doubts": ["MoCl2*, with the layer, moves an atom of the slab by about 1.54 Å, so it doesn't simply lie on the face as that was cut."]}, "run_times": ["a search for a fragment's layers with the learned potential PET-MAD (82 atoms): 2,179 s on 16 vCPUs (AMD EPYC).", "anneals by molecular dynamics, and relaxations with a learned potential, and not DFT (70 atoms): 123 s on one shared H100.", "relaxations with a learned potential, and not DFT, 2 runs (70 to 73 atoms): 2 s each on one shared H100.", "rev-vdW-DF2 relaxation of a slab in our DFT code, 11 runs (70 to 73 atoms): 46 to 381 s each on 16 vCPUs (AMD EPYC, Intel Xeon).", "rev-vdW-DF2 single point on a slab in our DFT code, with a search for lower electronic states, 4 runs (70 to 73 atoms): 46 to 382 s each on 16 vCPUs (AMD EPYC, Intel Xeon).", "a search for a fragment's poses with the learned potential PET-MAD (67 atoms): 93 s on 16 vCPUs (AMD EPYC).", "a search for a fragment's poses among spectators with the learned potential PET-MAD (73 atoms): 353 s on 16 vCPUs (Intel Xeon).", "a search for spectators' places around a held fragment with the learned potential PET-MAD (73 atoms): 182 s on 16 vCPUs (Intel Xeon).", "r²SCAN+rVV10 single point on a slab in our DFT code, with a search for lower electronic states, 2 runs (70 to 73 atoms): 252 to 641 s each on 16 vCPUs (AMD EPYC, Intel Xeon).", "optB88-vdW single point on a slab in our DFT code, with a search for lower electronic states, 2 runs (70 to 73 atoms): 169 to 188 s each on 16 vCPUs (Intel Xeon).", "RPBE single point on a slab in our DFT code, with a search for lower electronic states, 2 runs (70 to 73 atoms): 46 to 68 s each on 16 vCPUs (AMD EPYC, Intel Xeon).", "rev-vdW-DF2 force constants of an adsorbate by finite differences in our DFT code (73 atoms): 352 s on 16 vCPUs (Intel Xeon)."]}